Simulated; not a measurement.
{"formula": "BaTa2F12", "space_group": "P1", "property": "dielectric response", "method": {"name": "r²SCAN perturbation theory, at 0 K", "program": "dft", "known_error": "In our tests against measurements, in r²SCAN, electronic permittivities under 5, in transition metals' compounds, were typically 10% off (4 crystals), and static ones under 20 were 4% off (85, mostly measured at room temperature)."}, "notes": ["The indices and the reflectance, at normal incidence, hold well below the gap and above the vibrations, and the polarisability is by Clausius and Mossotti's relation. A single permittivity is a mean over directions, and the single index and the reflectance follow from the mean electronic permittivity. The principal indices are listed lowest first, and the birefringence is their spread.", "Tensors have x along a and y in the plane of a and b, and a Born tensor is that of the atom at its site's listed position, with a row for each direction of the field. An element's sites are numbered in the structure's order.", "The listed frequencies are harmonic, at Γ and transverse, with each degenerate set given once. Stability away from Γ wasn't calculated.", "The static permittivity is for a cell that keeps its shape, so it leaves out any part from a piezoelectric strain.", "The values leave out spin–orbit coupling.", "The remaining notes are on the crystal's structure and ground state.", "The gap of a halide in r²SCAN is typically 25 to 35% too narrow, by our tests.", "With spin–orbit coupling a gap in r²SCAN is usually too narrow, so it needn't be nearer the real one than the gap without."], "caution": "The crystal's structure or ground state is in some doubt; see the notes after the results.", "structure": {"cell": {"a": 5.709, "b": 5.693, "c": 8.737, "alpha": 79, "beta": 85.67, "gamma": 62.99}, "sites": [["Ba", "1a", 0, 0, 0], ["Ta", "1a", 0.36, 0.2672, 0.2193], ["Ta", "1a", 0.3335, 0.4611, 0.6353], ["F", "1a", 0.0033, 0.7026, 0.552], ["F", "1a", 0.1276, 0.1259, 0.3004], ["F", "1a", 0.2295, 0.622, 0.2594], ["F", "1a", 0.1741, 0.2533, 0.7581], ["F", "1a", 0.4461, 1.0127, 0.0739], ["F", "1a", 0.2744, 0.6879, 0.7814], ["F", "1a", 0.3807, 0.239, 0.4725], ["F", "1a", 0.5485, 0.4077, 0.0588], ["F", "1a", 0.5295, 0.6024, 0.5055], ["F", "1a", 0.7087, 0.0223, 0.2817], ["F", "1a", 0.651, 0.1984, 0.7484], ["F", "1a", 1.0733, 0.4689, 0.0595]], "relaxed_in": "r²SCAN", "starting_structure": "a calculated one from the Open Quantum Materials Database"}, "values": {"static_permittivity": 6.12, "electronic_permittivity": 2.12, "ionic_permittivity": 3.99, "refractive_index": 1.46, "principal_refractive_indices": [1.448, 1.457, 1.468], "birefringence": 0.02, "reflectance_below_the_gap": 0.035, "electronic_polarisability_Å3_per_formula_unit": 16.2, "static_permittivity_tensor": [[5.41, 0.4, 0.56], [0.4, 5.61, 1.17], [0.56, 1.17, 7.33]], "electronic_permittivity_tensor": [[2.12, -0.01, 0.01], [-0.01, 2.11, 0.01], [0.01, 0.01, 2.15]], "born_charges_e": [{"site": "Ba", "mean": 2.73, "tensor": [[2.76, -0.1, -0.04], [-0.09, 2.74, -0.06], [-0.06, 0.02, 2.69]]}, {"site": "Ta1", "mean": 4.89, "tensor": [[4.83, 0.05, 0.06], [-0.08, 4.85, 0.32], [-0.01, 0.09, 5.0]]}, {"site": "Ta2", "mean": 5.07, "tensor": [[4.87, -0.04, 0.05], [0.07, 4.75, 0.12], [0.17, 0.26, 5.61]]}, {"site": "F1", "mean": -0.93, "tensor": [[-1.1, 0.5, -0.31], [0.51, -0.93, 0.2], [-0.4, 0.29, -0.75]]}, {"site": "F2", "mean": -0.98, "tensor": [[-1.47, -0.4, 0.25], [-0.43, -0.66, 0.07], [0.31, 0.09, -0.8]]}, {"site": "F3", "mean": -1.02, "tensor": [[-0.46, -0.08, -0.06], [-0.08, -1.77, -0.01], [-0.09, -0.07, -0.82]]}, {"site": "F4", "mean": -1.15, "tensor": [[-1.33, -0.52, 0.66], [-0.48, -0.82, 0.39], [0.71, 0.42, -1.28]]}, {"site": "F5", "mean": -1.07, "tensor": [[-1.04, -0.22, -0.19], [-0.18, -1.2, -0.55], [-0.16, -0.48, -0.95]]}, {"site": "F6", "mean": -1.1, "tensor": [[-0.51, -0.13, -0.11], [-0.1, -1.42, -0.79], [-0.12, -0.89, -1.38]]}, {"site": "F7", "mean": -1.26, "tensor": [[-0.51, -0.17, -0.28], [-0.2, -1.02, -0.82], [-0.32, -0.85, -2.24]]}, {"site": "F8", "mean": -1.07, "tensor": [[-1.29, 0.06, 0.6], [0.1, -0.85, 0.06], [0.51, 0.07, -1.07]]}, {"site": "F9", "mean": -0.93, "tensor": [[-1.18, -0.26, 0.53], [-0.3, -0.59, 0.2], [0.54, 0.17, -1.03]]}, {"site": "F10", "mean": -1.0, "tensor": [[-1.28, 0.61, -0.1], [0.62, -0.96, 0.06], [-0.11, 0.13, -0.76]]}, {"site": "F11", "mean": -1.13, "tensor": [[-1.24, 0.59, -0.61], [0.53, -1.0, 0.44], [-0.59, 0.46, -1.17]]}, {"site": "F12", "mean": -1.06, "tensor": [[-1.04, 0.1, -0.45], [0.12, -1.11, 0.35], [-0.39, 0.31, -1.04]]}], "infrared_active_frequencies_cm-1": [40, 47, 57, 58, 76, 85, 89, 96, 108, 111, 114, 119, 126, 139, 164, 192, 195, 201, 232, 240, 250, 263, 270, 276, 284, 294, 317, 331, 359, 379, 461, 477, 484, 525, 535, 566, 601, 622, 634, 658, 680, 715], "permittivity_that_each_adds": [0.01, 0.08, 0.1, 0.07, 0.31, 0.23, 0.25, 0.2, 0.28, 0.04, 0.35, 0.21, 0.03, 0.1, 0.19, 0.17, 0.06, 0.17, 0.09, 0.01, 0.13, 0.09, 0.07, 0.04, 0.01, 0.02, 0.01, 0.03, 0.04, 0.02, 0.02, 0.03, 0.14, 0.08, 0.06, 0.07, 0.06, 0.06, 0.03, 0.03, 0.0, 0.01], "other_optical_frequencies_cm-1": [], "highest_polar_longitudinal_frequency_cm-1": 720}, "ground_state": {"method": "r²SCAN", "program": "dft", "energy_above_hull_meV_per_atom": 25, "magnetic_order": "none"}, "notes_on_the_results": {"notes": ["Of the 3.99 that the ions add to the mean permittivity, 0.35 comes from the vibration at 114 cm⁻¹ (kinetic energy 44% Ba, 42% F and 14% Ta). The lowest vibration that adds 0.1 or more is at 57 cm⁻¹ (79% F and 17% Ta), and adds 0.10. The polar vibrations' mean frequency, weighted by what each adds and taken over inverse squares, is 115 cm⁻¹. That leaves out those under 57 cm⁻¹, which together add only 0.09.", "The lowest optical vibration's kinetic energy is 85% F and 13% Ta, and the highest one's 98% F.", "The remaining notes are on the crystal's structure and ground state.", "The crystal's relaxation moved far from the starting structure."]}, "run_times": {"this_property": ["r²SCAN DFPT Γ-point phonons, permittivity and Born charges with their ground state (15 atoms, 40 k-points, further k-points of its own for the field's response): 26 s on 16 vCPUs (AMD EPYC)."]}}